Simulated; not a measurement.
{"formula": "Ti5Ir4Zn", "space_group": "P4/mmm", "property": "orbital make-up of the electronic states", "method": {"name": "r²SCAN, with Löwdin's projections of the states", "program": "our DFT code", "known_error": "In our tests on 61 crystals, our DFT code and VASP agreed within 0.05 eV on a centre and 1 point on a share nine times in ten, but another choice of orbitals often changes a share by 10 to 60% of itself, and typically moves a centre by 0.1 eV, or by 0.3 for an early metal's d and 0.7 for a metal's p."}, "notes": ["Our DFT code projects the states on free atoms' orbitals, made orthogonal by Löwdin's method, and our own script averages over energy, so counts and shares are approximate.", "A shell's centre is the mean energy of the middle 80% of its filled states, over all its element's atoms, and its marks are the means around their 10% and 90% points. Its count includes its share of the bonds, so a formally empty shell has one too.", "In our tests against measurement (in arXiv:1505.05245 and arXiv:2007.11150), r²SCAN put the d states of Zn and Cd 1.6 to 3.2 eV too high.", "Energies are from the Fermi level, and states are counted down to −12 eV, or −17 for Ti 3d and Zn 3d. A shell may have gaps between its marks, so its centre is a mean and needn't be a level. Weight in a distant band can pull a mark far out, and the centre too.", "Densities of states are of both spins, and are converged to about 5%, except beside narrow peaks and in dips. Those at the Fermi level are averaged over about 0.1 eV, so beside a steep edge they take in its tail.", "The rest of the states lies in shells that aren't named, such as most elements' outer s, or in no orbital, as between the atoms. Most metals' empty p shells aren't projected on, so their neighbours' counts and shares take in part of that weight.", "These states are calculated without spin–orbit coupling, which would split Ir 5d."], "values": {"filled_shells": {"Ti 3d": {"electrons_per_atom": 2.9, "centre_eV": -2.83, "lower_mark_eV": -5.5, "upper_mark_eV": -0.4}, "Ir 5d": {"electrons_per_atom": 8.0, "centre_eV": -3.86, "lower_mark_eV": -5.5, "upper_mark_eV": -1.8}, "Zn 3d": {"electrons_per_atom": 9.9, "centre_eV": -7.59, "lower_mark_eV": -7.8, "upper_mark_eV": -7.3}}, "states_at_the_fermi_level_per_eV_per_atom": 0.98, "mean_states_per_eV_per_atom_in_ranges_from_the_fermi_level": {"−1.5 to 0 eV": 0.52, "−0.3 to 0 eV": 0.85, "0 to 0.3 eV": 1.2, "0 to 1.5 eV": 1.55}, "shares_at_the_fermi_level_percent": {"Ti 3d": 61, "Ir 5d": 28, "the rest": 10}, "states_at_the_fermi_level_per_eV_per_atom_of_its_element": {"Ti 3d": 1.2, "Ir 5d": 0.7, "Zn 3d": 0.019}}, "structure": {"cell": {"a": 3.184, "c": 14.773}, "sites": [["Ti", "1a", 0, 0, 0], ["Ti", "2g", 0, 0, 0.1983], ["Ti", "2g", 0, 0, 0.3974], ["Ir", "2h", 0.5, 0.5, 0.0993], ["Ir", "2h", 0.5, 0.5, 0.2988], ["Zn", "1d", 0.5, 0.5, 0.5]], "relaxed_in": "r²SCAN", "starting_structure": "a calculated one from the Alexandria database"}, "ground_state": {"method": "r²SCAN", "program": "our DFT code", "energy_above_hull_meV_per_atom": 80, "magnetic_order": "none"}, "notes_on_the_results": {"notes": ["Within 1.5 eV of the Fermi level the density of states, per eV and atom and averaged over about 0.1 eV, is highest (1.91) at +1.35 eV. Within 1.5 eV of the Fermi level it is lowest (0.28) at −0.65 eV."]}, "run_times": {"this_property": ["Our DFT code, r²SCAN single point with density of states (10 atoms, 363 k-points, 2,205-point k-mesh for the density of states): 21 s on 16 vCPUs (AMD EPYC)."]}}